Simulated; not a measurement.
{"step": "SiH3SiHSiH3* → SiH3SiH* + SiH3*", "face": "NiSi₂(111)", "about": "Part of a network of reactions for the thermal atomic layer deposition of NiSi2 on itself. The slab was cut from the crystal at rev-vdW-DF2's lattice (a = 5.437 Å), and is 10.9 Å thick, with its lowest 50% of atoms held and Si outermost. In rev-vdW-DF2 it had the lowest surface energy of 18 endings of 9 low-index faces that aren't polar, each in its smallest cell, at chemical potentials midway between those of the film's equilibria with its two neighbouring solids. In rev-vdW-DF2's tests of this slab with Cl, CO and an adatom, a finer k-mesh than the energies' moved an energy of adsorption by up to 0.02 eV (2.5%), a wider cell (where the site was the same) by 0.009 eV (1.1%), and more held layers by 0.01 eV (1.2%), where the percentages are of those energies' mean size.", "method": "Plane-wave PAW DFT in our DFT code. rev-vdW-DF2 made the structures and vibrations, from starts that learned potentials proposed, and r²SCAN+rVV10, optB88-vdW and RPBE are single points on those structures. optB88-vdW is close kin to rev-vdW-DF2, so their agreement shows little, and RPBE has no dispersion, so it binds large fragments too weakly. A star marks what is adsorbed. Each fragment is alone in its cell on a clean face, where a film that grows is crowded and rough. Energies are electronic, with no zero-point energy unless they say so. The slab is Ni36Si72, with its lowest 54 atoms held, in a cell of 1.15 nm² by 27.5 Å, with a dipole correction. Its k-mesh is 2×2 shifted for structures and 3×3 shifted for energies, which are extrapolated from a Gaussian smearing of 0.2 eV. Each energy had a search for lower electronic states. rev-vdW-DF2's also tested for a magnet, and the other methods have spin only where it found one. Wavenumbers are with the slab held still, so by the reduced mass the stretch of a bond to one of its atoms is too low, by up to about half where that atom is much the lighter. Reactants and products are each at their lowest found, and apart, from runs that aren't among those timed here. Atoms count as bonded within 1.22 times the sum of their covalent radii plus 0.1 Å, and hollows of different stacking aren't told apart.", "search": "The learned potential PET-MAD began 18 scans and 40 guesses with the bonds half made, and refined the lowest, which it also tried at 24 other places. Another learned potential climbed from 32 copies of the lowest tops. DFT tried 3 of the lowest paths, and a lower one may exist. Moves between sites and conformers are taken to be faster than the step. One calculator jumped between all these structures, which is the likely cause of any warning on its trajectory's energy.", "known_errors": ["Against 15 barriers of small molecules on Ru, Rh, Ir and NiAl, derived from measurements (three are those of functionals that match molecular beams, one of them RPBE), the mean absolute error was 0.41 eV (46% of the mean size) in rev-vdW-DF2, 0.50 (55%) in r²SCAN+rVV10, 0.35 (39%) in optB88-vdW and 0.16 (18%) in RPBE. On average rev-vdW-DF2 put the 7 from the gas 0.56 eV (77%) too low, the 5 splittings on the surface 0.29 eV (31%) too low and the 3 recombinations 0.28 eV (22%) too high. In rev-vdW-DF2, 29 differences between them of over 0.2 eV (0.87 on average) were 58% off, and 86% had the right sign. So rev-vdW-DF2 missed our pass mark (0.2 eV and 25%, with differences under 50% off and 85% right in sign). RPBE met it. Trends between faces are barely tested. No measured case had a halogen, a precursor or a large ligand, or was on Mo or a silicide.", "A random 162 steps were searched again on PET-MAD alone, about three times as hard and from another seed. In rev-vdW-DF2 its top was over 0.1 eV lower (about 14% of a typical barrier) in 24, and that much higher in 11. Only 10 of the lower ones were converged saddles that lead to the products, and those were at most 0.5 eV lower.", "As a test of the program alone, VASP made r²SCAN+rVV10 single points on the same structures for 1099 steps of smaller fragments without spin. Its barriers differed from our DFT code's by a mean 0.004 eV (0.6% of their mean size), and by at most 0.03."], "outcome": "The top is a saddle that was converged on DFT's forces, with a negative curvature along its mode. DFT relaxations from its two sides gave the structures before and after it. Those could stop at 0.05 eV/Å, so either may be a shelf and no true minimum.", "top_above_the_reactants_eV": {"rev-vdW-DF2": 0.5, "r²SCAN+rVV10": 0.56, "optB88-vdW": 0.62, "RPBE": 0.68, "range": "0.18 eV, 31% of their mean size (0.12 eV without RPBE)"}, "reaction_energy_eV": {"rev-vdW-DF2": -0.3, "r²SCAN+rVV10": -0.39, "optB88-vdW": -0.22, "RPBE": -0.21, "range": "0.18 eV, 64% of their mean size (0.17 eV without RPBE)", "signs": "agree"}, "rates": {"about": "By transition-state theory, at kT/h over the highest in free energy of the top and the two sides, with no tunnelling, diffusion or count of equivalent paths. Where two fragments meet, a constant is per site, and is to be multiplied by both coverages. The adsorbate's atoms vibrate harmonically on a rigid slab, with imaginary modes and those under 50 cm⁻¹ raised to that, which understates the entropy of what is loosely bound.", "°C": [200, 300, 400], "forward": {"rev-vdW-DF2_zero_point_change_to_the_top_eV": -0.02, "rev-vdW-DF2_prefactor_over_the_top_at_300_°C_per_s": "6.6e+11", "log10_rate_constant_per_s": {"rev-vdW-DF2": [6.7, 7.6, 8.2], "r²SCAN+rVV10": [6.1, 7.1, 7.8], "optB88-vdW": [5.4, 6.6, 7.3], "RPBE": [4.7, 6.0, 6.9], "range": [2.0, 1.6, 1.3], "range_without_RPBE": [1.3, 1.0, 0.9]}}, "backward": {"rev-vdW-DF2_zero_point_change_to_the_top_eV": -0.01, "rev-vdW-DF2_prefactor_over_the_top_at_300_°C_per_s": "1.1e+12", "log10_rate_constant_per_s": {"rev-vdW-DF2": [3.6, 5.1, 6.1], "r²SCAN+rVV10": [2.0, 3.7, 5.0], "optB88-vdW": [3.2, 4.8, 5.9], "RPBE": [2.6, 4.2, 5.4], "range": [1.6, 1.4, 1.1], "range_without_RPBE": [1.6, 1.4, 1.1]}}}, "in_rev-vdW-DF2": {"apart": {"SiH3SiHSiH3*": "Si to 1 Si", "SiH3*": "Si to 1 Si", "SiH3SiH*": "Si to 1 Ni and 2 Si"}, "along_the_path": {"before": {"eV_against_the_top_on_the_structures_mesh": -0.04, "parting_Si5–Si7_Å": 2.4, "bonded": "Si to 1 Ni and 2 Si"}, "top": {"eV_against_the_top_on_the_structures_mesh": 0.0, "parting_Si5–Si7_Å": 2.51, "bonded": "Si to 1 Ni and 2 Si; Si to 1 Si"}, "after": {"eV_against_the_top_on_the_structures_mesh": -0.77, "parting_Si5–Si7_Å": 3.79, "bonded": "Si to 1 Ni and 2 Si; Si to 1 Si"}}, "at_the_top": {"bonds_to_the_slab_Å": {"Si5–Ni(s)": [2.33], "Si5–Si(s)": [2.58, 2.63], "Si7–Si(s)": [2.83]}, "own_bonds_Å": {"Si1–H2": 1.49, "Si1–H3": 1.5, "Si1–H4": 1.49, "Si1–Si5": 2.36, "Si5–H6": 1.51, "Si5–Si7": 2.51, "Si7–H8": 1.5, "Si7–H9": 1.49, "Si7–H10": 1.5}, "bader_charge_e": 0.11, "bader_charges_e": {"Si1": 2.05, "Si5": 0.63, "Si7": 1.89}, "work_function_eV": {"clean": 4.74, "with_it": 4.62}, "d_band_centre_of_the_bonded_atoms_when_clean_eV": -2.67, "largest_move_of_a_slab_atom_Å": 0.1, "wavenumbers_cm-1": "84i 51 67 80 106 116 165 210 217 276 422 427 447 466 498 631 657 801 824 866 891 900 918 2002 2075 2116 2125 2143 2145 2155", "structure_Å": "Si1 0.00 0.00 3.14; H2 -0.43 -1.34 3.64; H3 0.51 0.81 4.29; H4 -1.15 0.70 2.50; Si5 1.79 -0.23 1.62; H6 2.97 0.65 1.99; Si7 2.77 -2.24 2.75; H8 2.59 -1.68 4.14; H9 1.88 -3.42 2.58; H10 4.21 -2.64 2.65; Ni(s) 1.31 -0.47 -0.65; Si(s) 3.22 -1.65 0.01; Si(s) 1.25 1.82 0.06"}}, "run_times": ["a search for a fragment's poses with the learned potential PET-MAD (118 atoms): 644 s on 16 vCPUs (AMD EPYC).", "a search for a step's saddles with the learned potential PET-MAD (118 atoms): 2,140 s on 16 vCPUs (AMD EPYC).", "rev-vdW-DF2 search for a saddle and its ends in our DFT code, with the learned potential PET-MAD choosing the steps, 2 runs (118 atoms): 558 to 673 s each on 16 vCPUs (AMD EPYC).", "rev-vdW-DF2 relaxation of a slab in our DFT code (108 atoms): 33 s on 16 vCPUs (AMD EPYC).", "rev-vdW-DF2 single point on a slab in our DFT code, with a search for lower electronic states, 3 runs (108 to 118 atoms): 26 to 418 s each on 16 vCPUs (AMD EPYC).", "r²SCAN+rVV10 single point on a slab in our DFT code, with a search for lower electronic states, 2 runs (108 to 118 atoms): 128 to 220 s each on 16 vCPUs (AMD EPYC).", "optB88-vdW single point on a slab in our DFT code, with a search for lower electronic states, 2 runs (108 to 118 atoms): 47 to 63 s each on 16 vCPUs (AMD EPYC).", "RPBE single point on a slab in our DFT code, with a search for lower electronic states, 2 runs (108 to 118 atoms): 44 to 45 s each on 16 vCPUs (AMD EPYC).", "searches for saddles and their ends with a learned potential, and not DFT (118 atoms): 17 s on one shared H100.", "rev-vdW-DF2 force constants of an adsorbate by finite differences in our DFT code, 2 runs (118 atoms): 395 to 414 s each on 16 vCPUs (AMD EPYC)."]}